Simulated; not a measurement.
{"formula": "Sc3Cu3Zn8", "space_group": "Immm", "property": "Bader charges", "method": {"name": "r²SCAN, with Bader's analysis of the density", "program": "our DFT code", "known_error": "In our tests on over 100 crystals, our DFT code's and VASP's mean charges of an element differed by 0.01 e in the median, and by about 0.3 e at most, in perchlorates, where our DFT code's match a calculation with all the electrons."}, "notes": ["Sites are numbered by element in the order of the structure's list, and are given only where an element's atoms differ by 0.05 e or more.", "A Bader charge is not an oxidation state: in a salt it's usually smaller, and in an alloy it also counts how the atoms share the space.", "Our own script averages the atoms' charges, and gives any maximum of the density on a bond between two like atoms of a non-metal or metalloid to those atoms.", "Electrons between the atoms, as in an electride, count as an atom's unless the density has a maximum there."], "values": {"mean_charges_e": {"Sc": 1.55, "Cu": -0.36, "Zn": -0.45}, "charges_of_unlike_sites_e": {"Zn1": -0.35, "Zn2": -0.54}, "mean_basin_volumes_Å3": {"Sc": 11.9, "Cu": 14.4, "Zn": 17.1}}, "structure": {"cell": {"a": 4.221, "b": 8.51, "c": 12.019}, "sites": [["Sc", "2a", 0, 0, 0], ["Sc", "4i", 0, 0, 0.2919], ["Cu", "2d", 0.5, 0, 0.5], ["Cu", "4h", 0, 0.1639, 0.5], ["Zn", "8l", 0, 0.2872, 0.1309], ["Zn", "8l", 0, 0.358, 0.3448]], "relaxed_in": "r²SCAN", "starting_structure": "a calculated one from the Alexandria database"}, "ground_state": {"method": "r²SCAN", "program": "our DFT code", "energy_above_hull_meV_per_atom": 44, "magnetic_order": "none"}, "run_times": {"this_property": ["Our DFT code, r²SCAN single point with Bader charges (14 atoms, 400 k-points): 17 s on 16 vCPUs (AMD EPYC)."]}}